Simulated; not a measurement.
{"title": "A matched pair for the selective deposition of Co: CoCp₂, with Hacac as the inhibitor, on Co(0001) and on SiO₂", "precursor": "CoCp₂ [bis(cyclopentadienyl)cobalt]", "inhibitor": "Hacac [acetylacetone (enol)]", "co-reactant": "H₂ [hydrogen]", "series": ["Selective deposition: each precursor, after Hacac [acetylacetone (enol)], on two surfaces. The first is bare Co(0001), and the second is amorphous SiO₂ with 4.1 OH per nm²", "Selective deposition: CoCp₂ [bis(cyclopentadienyl)cobalt], after each inhibitor, on two surfaces. The first is bare Co(0001), and the second is amorphous SiO₂ with 4.1 OH per nm²"], "method": "Plane-wave PAW DFT, on periodic slabs. Learned potentials quenched any glass and proposed the poses and paths, and r²SCAN+rVV10 refined the lowest, so it gives the structures, bond lengths and charges. The other functionals' energies are single points on those structures, with hybrids only where the slab has a gap. A lower pose or path may exist, and only a few sorts of first reaction were searched. On a layer those were up to three sorts at what is left of the surface, and one attack on the inhibitor.", "known_errors": "Such calculations failed our test of whether they predict a measured selectivity. A kinetic rule, which we fixed beforehand, turned their energies into a call of growth on one surface, on the other, or with no selectivity. It was right for 22 of 50 published cases (44%), where always saying “no selectivity” is right for 25. Of the 25 selective cases it got 6 and had 3 backwards, and it called 9 of the other 25 selective. Where all the functionals agreed it was right for 19 of 38. On 24 further cases it got 11, as does that same guess. This tests the slabs, the energies and that rule together, and says nothing of any one energy's accuracy. The simpler comparisons of rates that are given here weren't tested themselves, and neither they nor the methods' agreement should be read as a forecast of whether or where a film grows. Each surface is one small, ideal patch, which is taken to stay as it is. A rate is that of the most reactive site that was found, however scarce, so a face with few such sites can seem as reactive as one with many. Steps, grain boundaries, dirt, later reactions, the precursor's decomposition in the gas and the growth of nuclei are left out, so a ratio of first steps' rates isn't a film's selectivity. This method's transition states missed our check against measurements: r²SCAN+rVV10 put 18 of 19, mostly of small molecules on silicon and metals, lower against the gas than experiments do, and was off by 0.38 eV on average (76% of their mean size, or 3.7 decades in a rate at 250 °C), and rev-vdW-DF2 by 0.30 eV (59%). A second check judged r²SCAN+rVV10's mean errors by pass marks that we fixed beforehand. Its measurements are mostly of small molecules, and its desorptions mostly of weakly bound ones, near 200 K. The 55 free-energy barriers to desorption from metals were 22% off, mostly too high, which passes, but is no better than guessing one value for all (rev-vdW-DF2 was 30% off, mostly too low, and misses). Without Au and Ag r²SCAN+rVV10's error is 32%, which would miss. The 31 on bare oxides and graphite were 18% off, which passes (rev-vdW-DF2 was 29% off, and misses). The 20 prefactors of desorption were 1.5 decades off, mostly too high, which only just passes, but is no better than guessing one value for all. The 16 free-energy barriers to a first reaction on metals were 26% off, mostly too low, which misses (rev-vdW-DF2 was 26% off, mostly too low, and misses). The 14 free-energy barriers to a layer's decomposition on metals were 51% off, mostly too high, which misses, and is no better than guessing one value for all (rev-vdW-DF2 was 50% off, and misses). The worst was four times too high, in a perfect layer that left its fragments no free site, and 3 more layers gave no value. The 10 chances that a precursor reacts at a collision were 4.2 decades off, too high in 8, which misses, and is no better than guessing one value for all (rev-vdW-DF2 was 4.0 decades off, too high in 8, and misses). About half of those references are our estimates from the dose that saturates a face, whereas the calculation is for its best site. The 12 chances that H₂ or CH₄ reacts at a collision with a metal were 1.6 decades off, too high in 12, which passes (rev-vdW-DF2 was 1.0 decades off, too high in 10, and passes). The 43 full layers' densities were 27% off, which misses. On metals the outcome was right for 42 of 43 molecules that react on heating, and 18 of 27 that leave whole, which misses. Another 5 of its slowest cases hadn't ended. No rate was checked for a precursor of Mo, Ru or Hf, on a native oxide, or for any precursor on a layer. The SiO₂ slab isn't in its lowest form. The values here count from the slab as it was prepared, unless they say otherwise.", "definitions": "Energies are electronic ones, in eV, with no zero-point term. A binding energy, a top and a reaction energy count from the surface and the molecule apart, and are negative where they lie lower. A reaction's top is its highest saddle, or what stands in for one, and its products may lie higher still. Its barrier is that top above the whole molecule's bound state, as it's given. No barrier was searched between that state and the gas or a path's start, so the desorption barrier is taken as the binding's size. A reaction's values are those of the site where its path was followed, and its product may lie lower at another. A table of the fastest reaction's rates takes each method's own fastest at each temperature. But on a layer each reaction's way in from the gas was followed too, and gives the top where it's the harder step. A layer's loss counts from the intact layer, with any co-reactant apart. It's that of one of the better-held molecules, so a weaker one may go sooner, and the last ones later. A method that has no value for it is given r²SCAN+rVV10's in the fates. Those and the uptakes are a freshly dosed layer's, before any co-reactant. A star marks what is bound to the surface, and ·H a molecule or ligand that has taken up a hydrogen.", "rates": {"about": "Rates are by transition-state theory, from each named method's energies on r²SCAN+rVV10's structures, with a value for each temperature. The spread is the range of the methods' logarithms. rev-vdW-DF2 and optB88-vdW are close kin, so their agreement shows little. Gases are ideal, with their translation, rigid rotation, symmetry number and spin. Calculated vibrations are r²SCAN+rVV10's harmonic ones, of the whole molecule and of the surface's light atoms that it engages. A small imaginary one counts as real, and any under 50 cm⁻¹ is raised to that. Estimated vibrations come from a rule of ours, which turns a gas's rigid motions into soft vibrations and is fitted to calculated ones, so their prefactors are only typical ones. On 919 calculated states, most of them outside that fit, it misses the free energy's thermal part by 12% on average (about 13-fold in a rate at 280 °C), and by far more with bulky ligands, so it's shifted to match a like calculated state where there is one. For a bulky precursor that is bonded or reacting on an insulator's layer, that shift instead comes from fits of ours to how tightly its structure is held, made on about 4,000 calculated states. With each face left out in turn, they miss those states' thermal part by 5% on average (about threefold in a rate at 250 °C). They're less sure in the most crowded states, and at a top that is no saddle. On a conductor's layer the same fits are used, and are less sure, since they were made on insulators. They're corrected there by half of their mean miss on the clean face, for that precursor or else for others. Every site is taken to cover 0.2 nm², to match the calculated one, to ignore its neighbours and to trap each molecule that strikes it while it's empty. Desorption follows from that by detailed balance. “At once” marks a constant over kT/h, about 10¹³ s⁻¹, where this theory fails and no spread is given. A reaction's rate is how fast an unreacted site is converted for good, if that were its only reaction. A product can fall back until its by-product leaves, or until a further step uses it up, which is assumed to take a second. Only the time that a site spends unreacted is counted, so a rate can exceed that step's. A layer's group that leaves as a molecule counts as lost only once it's in the gas. An H atom that splits off an arriving molecule on a metal is assumed not to return. The rate includes the wait for a molecule, so it can't exceed the collisions, and methods that all reach that limit may still differ on the barrier. Tunnelling, other conformers and a weakly bound molecule's free gliding are left out, so the spread isn't the whole error. These are single steps on an ideal face, and not rates of growth.", "celsius": [150, 250, 350], "pressures_Pa": {"precursor": 10, "inhibitor": 100, "co-reactant": 100}}, "surfaces": {"Co(0001)": {"is": "bare Co(0001)", "work_function_eV": {"r²SCAN+rVV10": 5.11}}, "SiO₂": {"is": "amorphous SiO₂ with 4.1 OH per nm²", "note": "This is one patch of 1.5 nm² of one glass, whose sites differ from each other and from other patches'. It has strained small rings, and hollows about 5 Å deep.", "slab's_band_edges_from_the_vacuum_eV": {"r²SCAN+rVV10": {"highest_filled": -8.15, "lowest_empty": -1.93}, "HSE06-D3(BJ)": {"highest_filled": -9.09, "lowest_empty": -1.75}}}}, "precursor_on_the_clean_surfaces": {"Co(0001)": {"cell": "0.84 nm², 64 atoms before the gas, 3×3 k-points and 510 eV", "doubts": ["Some of these results are doubtful; see the notes after them."], "whole_molecule": {"shortest_distances_Å": {"its Co to the face's Co": 2.2, "its C to the face's Co": 2.12}, "its_most_stretched_bond": "Co–C, by 62%", "bader_charge_of_the_bound_molecule_e": -0.74, "binding_energy_eV": {"r²SCAN+rVV10": -1.87, "rev-vdW-DF2": -1.42, "optB88-vdW": -1.39, "spread": "0.48 eV (26%)"}, "vibrations": "calculated", "desorption": {"log10_prefactor_per_second_at_250_C": 18.2, "log10_rate_constant_per_second": {"r²SCAN+rVV10": [-4.5, -0.1, 2.8], "rev-vdW-DF2": [0.9, 4.2, 6.4], "optB88-vdW": [1.3, 4.5, 6.7], "spread": [5.8, 4.6, 3.9]}}}, "fastest_reaction_by_r²SCAN+rVV10_at_250_C": {"equation": "CoCp₂ → Co(C₅H₅)* + C₅H₅*", "doubts": ["Some of these results are doubtful; see the notes after them."], "sort": "scission of its Co–C₅H₅ bond", "lengths_at_its_top_Å": {"Co–C, parting": 2.1}, "bader_charge_of_the_gas's_atoms_at_its_end_e": -0.61, "barrier_eV": {"r²SCAN+rVV10": 0.69, "rev-vdW-DF2": 0.56, "optB88-vdW": 0.55, "spread": "0.14 eV (20%)"}, "vibrations": "calculated and estimated", "log10_prefactor_per_second_at_250_C": 13.0, "notes_on_the_results": {"doubts": ["A constrained structure stands in for its transition state, so its rate is rough.", "On its path the molecule comes near its periodic image, so the values include that contact."]}}, "other_reactions": [{"equation": "CoCp₂ → C₁₀H₉Co* + H*, by C–H scission"}], "notes_on_the_results": {"doubts": ["The bound molecule comes within 2.1 Å of its periodic image, so its energy includes that contact.", "The bound molecule has a bond far longer than in the gas (Co–C, by 62%), so it's only loosely called whole. Its binding, and the barriers that count from it, are those of a molecule that has already opened or partly come apart."]}}}, "inhibitor_on_the_clean_surfaces": {"Co(0001)": {"cell": "0.84 nm², 64 atoms before the gas, 3×3 k-points and 540 eV", "whole_molecule": {"shortest_distances_Å": {"its C to the face's Co": 1.98, "its O to the face's Co": 2.07}, "its_most_stretched_bond": "C–O, by 9%", "bader_charge_of_the_bound_molecule_e": -0.74, "binding_energy_eV": {"r²SCAN+rVV10": -1.35, "rev-vdW-DF2": -1.01, "optB88-vdW": -1.0, "spread": "0.35 eV (26%)"}, "vibrations": "calculated", "desorption": {"log10_prefactor_per_second_at_250_C": 19.0, "log10_rate_constant_per_second": {"r²SCAN+rVV10": [3.4, 6.4, 8.4], "rev-vdW-DF2": [7.5, 9.7, 11.2], "optB88-vdW": [7.6, 9.8, 11.2], "spread": [4.2, 3.4, 2.8]}}}, "fastest_reaction_by_r²SCAN+rVV10_at_250_C": {"equation": "Hacac → C₅H₇O₂* + H*, by C–H scission", "doubts": ["Some of these results are doubtful; see the notes after them."], "sort": "scission of one of its C–H bonds", "lengths_at_its_top_Å": {"C–H, parting": 1.49}, "bader_charge_of_the_gas's_atoms_at_its_end_e": -1.11, "barrier_eV": {"r²SCAN+rVV10": 0.52, "rev-vdW-DF2": 0.34, "optB88-vdW": 0.42, "spread": "0.18 eV (35%)"}, "top_eV": {"r²SCAN+rVV10": -0.83, "rev-vdW-DF2": -0.67, "optB88-vdW": -0.59, "spread": "0.24 eV (29%)"}, "vibrations": "calculated", "log10_prefactor_per_second_at_250_C": 12.4, "notes_on_the_results": {"doubts": ["By r²SCAN+rVV10 at 250 °C its H could return within a second, so its rate holds only if that H is carried off.", "Its reaction energy is that of a lower form of the product, to which no way was calculated."]}}, "log10_rate_of_the_fastest_reaction_per_site_per_second": {"r²SCAN+rVV10": [5.4, 5.4, 5.3], "rev-vdW-DF2": [5.4, 5.3, 4.8], "optB88-vdW": [5.4, 5.0, 4.2], "spread": [0.0, 0.4, 1.1]}, "other_reactions": [{"equation": "Hacac → acac* + H*, by O–H scission"}]}, "SiO₂": {"cell": "1.45 nm², 101 atoms before the gas, 1×1 k-points and 540 eV", "whole_molecule": {"shortest_distances_Å": {"its O to the face's H": 1.67}, "bader_charge_of_the_bound_molecule_e": 0.05, "binding_energy_eV": {"r²SCAN+rVV10": -1.15, "rev-vdW-DF2": -1.07, "optB88-vdW": -1.32, "HSE06-D3(BJ)": -1.18, "ωB97M-V": -1.15, "spread": "0.25 eV (22%)"}, "vibrations": "calculated", "desorption": {"log10_prefactor_per_second_at_250_C": 18.1, "log10_rate_constant_per_second": {"r²SCAN+rVV10": [5.5, 7.9, 9.5], "rev-vdW-DF2": [6.5, 8.7, 10.2], "optB88-vdW": [3.5, 6.3, 8.2], "HSE06-D3(BJ)": [5.1, 7.6, 9.3], "ωB97M-V": [5.5, 7.9, 9.6], "spread": [3.0, 2.4, 2.0]}}}, "fastest_reaction_by_r²SCAN+rVV10_at_250_C": {"equation": "OH* + Hacac → acac* + H₂O", "doubts": ["Some of these results are doubtful; see the notes after them."], "sort": "condensation of its O–H with the face's O–H group", "lengths_at_its_top_Å": {"O–H, parting": 1.37, "Si–O, parting": 1.82, "H–O, forming": 1.07, "Si–O, forming": 1.77}, "barrier_eV": {"r²SCAN+rVV10": 1.35, "rev-vdW-DF2": 1.36, "optB88-vdW": 1.5, "HSE06-D3(BJ)": 1.45, "ωB97M-V": 1.43, "spread": "0.15 eV (11%)"}, "top_eV": {"r²SCAN+rVV10": 0.2, "rev-vdW-DF2": 0.3, "optB88-vdW": 0.18, "HSE06-D3(BJ)": 0.27, "ωB97M-V": 0.28, "spread": "0.12 eV (60%)"}, "desorption_barrier_of_the_by_product_eV": {"r²SCAN+rVV10": 0.53, "rev-vdW-DF2": 0.36, "optB88-vdW": 0.45, "HSE06-D3(BJ)": 0.33, "ωB97M-V": 0.49, "spread": "0.20 eV (38%)"}, "vibrations": "calculated", "log10_prefactor_per_second_at_250_C": 11.8, "notes_on_the_results": {"doubts": ["A stretch of its way has no located saddle, and a higher one may lie there."]}}, "log10_rate_of_the_fastest_reaction_per_site_per_second": {"r²SCAN+rVV10": [-4.3, -3.6, -3.2], "rev-vdW-DF2": [-5.4, -4.6, -4.0], "optB88-vdW": [-4.3, -3.5, -3.0], "HSE06-D3(BJ)": [-4.3, -4.2, -3.7], "ωB97M-V": [-4.2, -4.0, -3.8], "spread": [1.2, 1.1, 1.0]}, "other_reactions": [{"equation": "Hacac → acac* + H*, by O–H scission, opening one of the face's Si–O bonds", "notes_on_the_results": {"doubts": ["At 250 °C its product mostly falls back."]}}]}}, "inhibitor_layers": {"Co(0001)": {"form": "a layer of C₅H₇O₂ from Hacac, held by C–Co and O–Co bonds (Hacac → C₅H₇O₂* + ½ H₂)", "molecules_in_the_cell": 4, "molecules_per_nm2": 2.7, "height_Å": 4.0, "bonds_to_the_face": {"C–Co": {"for_each_molecule": 3.0, "mean_Å": 2.1}, "O–Co": {"for_each_molecule": 4.5, "mean_Å": 2.06}}, "share_of_the_face_hidden_from_above": 0.92, "widest_opening_from_above_Å": 1.2, "widest_opening_with_one_missing_Å": 4.4, "energy_of_adding_the_first_eV": {"r²SCAN+rVV10": -1.78, "rev-vdW-DF2": -1.13, "optB88-vdW": -1.17, "spread": "0.65 eV (37%)"}, "loss_by_H₂": {"equation": "C₅H₇O₂* + H₂ → Hacac + H*", "doubts": ["Some of these results are doubtful; see the notes after them."], "top_eV": {"r²SCAN+rVV10": 1.16, "rev-vdW-DF2": 1.03, "optB88-vdW": 1.12, "spread": "0.13 eV (11%)"}, "reaction_energy_with_the_by_product_in_the_gas_eV": {"r²SCAN+rVV10": 0.65, "rev-vdW-DF2": 0.42, "optB88-vdW": 0.58, "spread": "0.23 eV (35%)"}, "vibrations": "calculated", "log10_rate_per_molecule_per_second": {"r²SCAN+rVV10": [-9.9, -7.3, -5.5], "rev-vdW-DF2": [-8.4, -6.0, -4.5], "optB88-vdW": [-9.5, -6.9, -5.2], "spread": [1.5, 1.3, 1.0]}, "notes_on_the_results": {"doubts": ["The layer is crowded, in that its weakest molecule gains 0.7 eV less than a lone one in r²SCAN+rVV10. Any one molecule's loss can relieve that, so a fast loss may only thin the layer."]}}}, "SiO₂": {"doubts": ["Some of these results are doubtful; see the notes after them."], "molecules_in_the_cell": 1, "molecules_per_nm2": 0.7, "height_Å": 4.3, "bonds_to_the_face": {"O–Si": {"for_each_molecule": 2.0, "mean_Å": 1.82}}, "hydrogen_bonds": {"the face's O–H to its O": {"for_each_molecule": 1.0, "mean_Å": 1.97}}, "share_of_the_face_hidden_from_above": 0.24, "widest_opening_from_above_Å": 8.0, "face's_protons_left_in_the_cell": {"O–H": 7}, "energy_of_adding_the_first_eV": {"r²SCAN+rVV10": -1.19, "rev-vdW-DF2": -1.0, "optB88-vdW": -1.19, "HSE06-D3(BJ)": -1.16, "ωB97M-V": -1.25, "spread": "0.25 eV (21%)"}, "notes_on_the_results": {"doubts": ["By r²SCAN+rVV10 this form wouldn't be taken up in 100 s at 100 Pa and then stay for a second, between 100 and 300 °C, so the layer may not form.", "The layer that we call full hides 24% of the face, not counting the face's own groups, and has an opening 8.0 Å wide. One more molecule can be added, and only our criterion on its energy stops the layer there."]}}}, "precursor_on_a_full_layer": {"Co(0001)": {"cell": "1.47 nm², with 168 atoms in the slab and its layer, 2×2 k-points and a cutoff of 540 eV", "whole_molecule": {"shortest_distances_Å": {"its H to an inhibitor's H": 2.27}, "height_of_its_Co_above_the_undisturbed_layer's_highest_heavy_atom_Å": 3.2, "bader_charge_of_the_bound_molecule_e": 0.11, "binding_energy_eV": {"r²SCAN+rVV10": -0.63, "rev-vdW-DF2": -0.59, "optB88-vdW": -0.77, "spread": "0.18 eV (29%)"}, "vibrations": "estimated", "desorption": {"log10_prefactor_per_second_at_250_C": 16.5, "log10_rate_constant_per_second": {"r²SCAN+rVV10": [10.3, 11.5, 12.3], "rev-vdW-DF2": [10.8, 11.9, 12.6], "optB88-vdW": [8.7, 10.2, 11.2], "spread": [2.1, 1.7, 1.4]}}}, "fastest_reaction_by_r²SCAN+rVV10_at_250_C": {"equation": "CoCp₂ → C₁₀H₉Co* + H*, by C–H scission", "doubts": ["Some of these results are doubtful; see the notes after them."], "sort": "scission of one of its C–H bonds", "lengths_at_its_top_Å": {"C–H, parting": 1.61}, "reaction_energy_eV": {"r²SCAN+rVV10": 0.58, "rev-vdW-DF2": 0.37, "optB88-vdW": 0.1, "spread": "0.48 eV (83%)"}, "vibrations": "estimated", "log10_prefactor_per_second_at_250_C": 9.8, "notes_on_the_results": {"doubts": ["The search moved inhibitors by up to 3.6 Å across the face, and the energies include that. No barrier to those moves was calculated, so the layer may block more than this shows."]}}}, "SiO₂": "It wasn't calculated, since this layer isn't shown to stay at any of these temperatures, by any of the methods."}, "precursor_on_a_layer_with_one_molecule_missing": {"Co(0001)": {"cell": "1.47 nm², with 154 atoms in the slab and its layer, 2×2 k-points and a cutoff of 540 eV", "not_searched": ["The products of scission of its Co–C₅H₅ bond didn't keep their bonds as DFT relaxed them.", "The products of an attack at the O that anchors the inhibitor, with a ligand going to the face's Co didn't keep their bonds as DFT relaxed them."], "whole_molecule": {"shortest_distances_Å": {"its C to the face's Co": 2.31}, "height_of_its_Co_above_the_undisturbed_layer's_highest_heavy_atom_Å": 1.1, "bader_charge_of_the_bound_molecule_e": -0.03, "binding_energy_eV": {"r²SCAN+rVV10": -1.05, "rev-vdW-DF2": -1.19, "optB88-vdW": -1.27, "spread": "0.22 eV (21%)"}, "vibrations": "estimated", "desorption": {"log10_prefactor_per_second_at_250_C": 18.6, "log10_rate_constant_per_second": {"r²SCAN+rVV10": [7.1, 9.3, 10.8], "rev-vdW-DF2": [5.4, 8.0, 9.7], "optB88-vdW": [4.4, 7.2, 9.0], "spread": [2.7, 2.1, 1.8]}}}, "fastest_reaction_by_r²SCAN+rVV10_at_250_C": {"equation": "CoCp₂ → C₁₀H₉Co* + H*, by C–H scission", "doubts": ["Some of these results are doubtful; see the notes after them."], "sort": "scission of one of its C–H bonds", "lengths_at_its_top_Å": {"C–H, parting": 1.59}, "barrier_eV": {"r²SCAN+rVV10": 0.57, "rev-vdW-DF2": 0.52, "optB88-vdW": 0.58, "spread": "0.06 eV (11%)"}, "top_eV": {"r²SCAN+rVV10": -0.48, "rev-vdW-DF2": -0.67, "optB88-vdW": -0.69, "spread": "0.21 eV (44%)"}, "reaction_energy_eV": {"r²SCAN+rVV10": -1.31, "rev-vdW-DF2": -1.28, "optB88-vdW": -1.33, "spread": "0.05 eV (4%)"}, "vibrations": "estimated", "log10_prefactor_per_second_at_250_C": 12.7, "notes_on_the_results": {"doubts": ["By r²SCAN+rVV10 at 250 °C its H could return within a second, so its rate holds only if that H is carried off."]}}, "log10_rate_of_the_fastest_reaction_per_site_per_second": {"r²SCAN+rVV10": [4.1, 3.3, 2.5], "rev-vdW-DF2": [4.3, 4.2, 3.8], "optB88-vdW": [4.3, 4.2, 3.9], "spread": [0.2, 0.9, 1.4]}}, "SiO₂": "It wasn't calculated, since this layer isn't shown to stay at any of these temperatures, by any of the methods."}, "comparison": {"about": "These are calculated steps on ideal slabs, and no forecast of whether or where a film grows, even where the methods agree. A rule that we built on such steps called 22 of 50 published cases of selective deposition rightly (44%), where always saying “no selectivity” gets 25. What follows comes from the same states as the rates above. The precursor's uptake is how often an empty site gains it for at least a second. Where the bound molecule stays that long, every collision is assumed to count, less any that a calculated saddle before that state turns back. Otherwise it's the collisions times the chance of its likeliest reaction that leaves its central atom there. It has a range where a product can fall back or carry that atom off, or where the whole molecule, if it ignored its neighbours, would fill most sites but leaves within a second, as the further step that uses that state up takes a second or no time. Where r²SCAN+rVV10 has a by-product leave within that second, its calculated exit is the further step, and gives no range. By our own criterion the inhibitor stays where a lone molecule takes the layer's form within 100 s at 100 Pa, and then can't return to the gas within a second. A form that loses an H to a metal, or an acidic one to a bare metallic nitride's N or a metal's adsorbed O (whose hop to the metal is assumed), stays instead unless it's over 0.2 eV uphill in free energy, with that H adsorbed or gone as H₂ at 0.1 Pa, and always where we lack the H's energy. The layer is then taken to be complete, unless heat removes one of its molecules, or takes one over the top of a scission on a metal (other than a β hydrogen's), within a second, which may only thin it, and the precursor then has no rate. Nor has it where a form that wouldn't last crosses such a top, or loses one of two fragments other than H, sooner than it returns to the gas. Otherwise, where no form stays the surface is taken to be clean, though a few molecules may still break there, and where only another form does, whose layer wasn't calculated, the precursor has no rate. A layer is full by our own cut-off on what a further molecule gains, and a missing molecule's site is as it was before the inhibitor came. Further bonds, cross-links and reactions of a molecule's leftover ligands are left out, and only a few sorts of loss were searched. A form that has given off a by-product is assumed not to return, though on a hydroxylated oxide it might, by taking a neighbouring OH's proton.", "the_inhibitor's_fate": {"Co(0001)": {"note": "These leave out its decomposition, which has no calculated rate.", "r²SCAN+rVV10": ["stays unless it decomposes", "stays unless it decomposes", "stays unless it decomposes"], "rev-vdW-DF2": ["stays unless it decomposes", "stays but may not fill its layer", "stays but may not fill its layer"], "optB88-vdW": ["stays unless it decomposes", "stays unless it decomposes", "stays but may not fill its layer"]}, "SiO₂": {"r²SCAN+rVV10": ["reacts too slowly to stay", "doesn't stay", "doesn't stay"], "rev-vdW-DF2": ["reacts too slowly to stay", "doesn't stay", "doesn't stay"], "optB88-vdW": ["reacts too slowly to stay", "doesn't stay", "doesn't stay"], "HSE06-D3(BJ)": ["reacts too slowly to stay", "doesn't stay", "doesn't stay"], "ωB97M-V": ["reacts too slowly to stay", "reacts too slowly to stay", "doesn't stay"]}}, "log10_of_the_precursor's_uptake_on_Co(0001)_over_that_on_SiO₂": {"without the inhibitor": {"r²SCAN+rVV10": [5.8, 5.3, 5.2], "rev-vdW-DF2": [11.5, 9.1, 7.5], "optB88-vdW": [7.1, 5.6, 4.6], "spread": [5.7, 3.8, 2.9]}}, "at_250_C": {"the inhibitor": "By r²SCAN+rVV10, on Co(0001) the inhibitor stays unless it decomposes, and on SiO₂ it doesn't stay. On Co(0001) no rate is given for the layer's loss by heat. On SiO₂ the inhibitor would react in about 10^3.6 s, so a longer dose or a slightly lower barrier would leave some of it. The film's own surface is like Co(0001), so in this model further doses of the inhibitor would fare on the film as they do there.", "without the inhibitor": "By r²SCAN+rVV10, on Co(0001) the precursor binds by 1.9 eV and stays, and is assumed to be taken up at every collision, which is an upper limit, as any barrier on its way in is left out. On Co(0001) its bound state already has a bond far longer than in the gas, and so is partly reacted. On SiO₂ the precursor is taken up by reacting (O–H* + CoCp₂ → O–Co(C₅H₅)* + CpH), at about 10^-1 s⁻¹. Its calculated uptake is at least tenfold faster on Co(0001) by all 3 methods."}}, "run_times": {"about": "Measured hours of all the calculations that this pair draws on, most of which other records share. A card is a GPU.", "programs": ["dft", "dft", "PET-MAD-S 1.6.0", "PET-OMat-S 1.0.0", "simple-dftd3 1.7"], "r²SCAN+rVV10": {"core_hours": 3543.25}, "rev-vdW-DF2": {"core_hours": 158.47}, "optB88-vdW": {"core_hours": 146.76}, "HSE06-D3(BJ)": {"core_hours": 18.82, "card_hours": 0.06}, "ωB97M-V": {"core_hours": 0.38, "card_hours": 0.12}, "searches, and other runs": {"core_hours": 638.53, "card_hours": 0.23}}}